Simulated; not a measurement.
{"formula": "Ca2Ir2InAl3", "space_group": "Cm", "property": "optical response and colour of a metal", "method": {"name": "r²SCAN", "program": "dft", "known_error": "In our tests on 21 metals, its reflectance near 633 nm missed the measured one by 4 percentage points in the median, but by 19 to 28 in copper, TiN and AuAl₂, and in an earlier test by 38 in VN."}, "notes": ["The spectrum is that of independent particles, without local fields or spin–orbit coupling. The free electrons' damping isn't calculated, but taken as 0.1 eV. The transitions between bands are smeared by 0.1 eV, and their lifetimes, which would smooth peaks and dips, are left out.", "A reflectance is a flat surface's at normal incidence, and the colour is that of its mirror reflection in daylight. They and ε are means over polarisations. The film is free-standing and has that mean ε, and the sunlight is AM1.5G. The sphere is far smaller than the wavelength, and a value for a range is a mean over photon energy.", "The lowest plasmon is taken as the first energy at which ε₁ rises through zero with an ε₂ under 2, or under 5 if that zero is sharp. The strongest peak of energy loss can lie far higher. Over 8 eV ε₁ often grazes zero, so the plasmon can be many eV wide, and another zero could have counted. Its energy hasn't been tested against measurement."], "structure": {"cell": {"a": 10.646, "b": 4.207, "c": 7.351, "beta": 90.2}, "sites": [["Ca", "2a", 0, 0, 0], ["Ca", "2a", 0.117, 0, 0.4883], ["Ir", "2a", 0.2693, 0, 0.9893], ["Ir", "2a", 0.8347, 0, 0.4733], ["In", "2a", 0.416, 0, 0.6865], ["Al", "2a", 0.3754, 0, 0.2943], ["Al", "2a", 0.7275, 0, 0.1712], ["Al", "2a", 0.7274, 0, 0.7932]], "relaxed_in": "r²SCAN", "starting_structure": "a calculated one from the Open Quantum Materials Database"}, "values": {"unscreened_plasma_energy_of_free_electrons_eV": 4.49, "least_unscreened_plasma_energy_over_polarisations_eV": 2.47, "polarisation_of_plasmon_and_onset": "in the direction in which the crystal conducts best", "lowest_plasmon_eV": 13.87, "interband_onset_eV": null, "reflectance_percent": {"450 nm": 44, "550 nm": 49, "633 nm": 61, "650 nm": 60}, "permittivity_at_633_nm": {"ε1": -8.2, "ε2": 11}, "interband_ε2": {"0.5 eV": 53, "0.75 eV": 29, "1 eV": 27, "1.25 eV": 21, "1.5 eV": 19, "2 eV": 9.7, "3 eV": 9.7, "5 eV": 5.3}, "plasmonic_quality_−ε1/ε2_at_633_nm": 0.73, "colour_CIELAB": {"L*": 77, "a*": 6, "b*": 8, "C*": 10}, "sunlight_absorbed_by_an_opaque_piece_percent": 41, "daylight_through_a_10_nm_film_percent": 42, "width_of_hyperbolic_range_eV": 0.0, "absorption_of_a_small_sphere_in_water_um2_per_um3": {"400 to 700 nm": 23, "700 to 1350 nm": 6.1}, "mean_interband_ε2_from_800_to_2500_nm": 27}, "ground_state": {"method": "r²SCAN", "program": "dft", "energy_above_hull_meV_per_atom": 101, "magnetic_order": "none"}, "notes_on_the_results": {"notes": ["The free electrons' plasma energy is 4.49 eV (5.3 nearly perpendicular to the ab plane, 5.1 along b and 2.5 at 3° from a). The plasmon is given for light polarised in the direction in which the crystal conducts best. That polarisation's ε₁ first rises through zero at 3.11 eV, but with an ε₂ of 9.0 that is too damped to count as a plasmon. The lowest zero that is sharp, or has little loss, is the plasmon at 13.87 eV.", "Up to 8 eV, the mean ε₂ of the transitions between bands has a local peak of 5.6 at 6.5 eV. For light polarised in the direction in which the crystal conducts best, the ε₂ of the transitions between bands is already over 1 at 0.3 eV, the lowest energy that is looked at, so no onset is given. A clear window, in which it stays under 1 just above the plasmon, is looked for only where the plasmon lies under 5 eV.", "At 633 nm, by axis, ε is −16 + 14i along b, −11 + 9.5i nearly perpendicular to the ab plane and 2.0 + 9.3i at 4° from a. Depending on the polarisation, the reflectance runs from 37 to 74%, a contrast of 36 points by the unrounded values.", "Between 0.5 and 5 eV, a small sphere of it in water absorbs with its most prominent peak at 4.48 eV, where its cross-section for each volume is 78 μm² per μm³ and ε is −3.0 + 5.8i for the polarisation that absorbs most. The sphere's plasmon needs ε₁ near −3.5 and a small ε₂.", "From 4.62 eV to 6.90 eV, ε₁ is negative for one polarisation and positive for another, and that is the widest of several such stretches. But to count as hyperbolic it has to be larger in size than ε₂ in both, and no such range is 0.05 eV wide. Within that stretch it comes nearest at 4.84 eV, where ε is −1.3 + 4.8i along c and 1.2 + 4.4i along a."]}, "run_times": {"this_property": ["r²SCAN single point with independent-particle optics (8 atoms, 360 k-points, 108 bands, k·p interpolation between the k-points): 4.0 min on 4 vCPUs (Intel Xeon)."]}}